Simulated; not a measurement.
{"formula": "EuPaO4", "space_group": "R-3m", "property": "magnetic ordering temperature, exchange couplings and magnons", "method": {"name": "r²SCAN+U (U = 5.4 eV on Eu) linear response, with a classical Monte Carlo", "program": "The DFT code and UppASD 6.0.2", "known_error": "Our tests had too few crystals with such spins to give its error."}, "notes": ["These values belong to the calculated collinear order, which may well not be the real one, and another order would have others.", "The spins are turned slightly, with all the electrons free to relax, and the energy is mapped on E = −Σ J e·e over pairs of unit vectors, so a positive J favours parallel spins.", "The response is on a k-mesh of 256 points, with 72 empty bands and a smearing of 0.05 eV.", "The Curie–Weiss temperature is much rougher than an ordering temperature, and can have the wrong sign where couplings compete.", "With the same couplings, quantum spins S would have mean-field and Curie–Weiss temperatures (S + 1)/S times as large as these classical ones.", "The model leaves out the spins' dipolar energy, which matters where they order at a few kelvin.", "With a U the couplings and magnons may still be too strong. Classical spins order too low, which can hide that in the temperature.", "The values leave out spin–orbit coupling.", "The remaining notes are on the crystal's structure and ground state.", "Few compounds of Pa have been made, so a missing competing phase is likelier than usual.", "r²SCAN puts Eu's filled 4f levels too high, which narrows the gap of a compound of divalent Eu or closes it, and its volume can be 5% too small. It also binds trivalent Eu too weakly, by about 0.6 eV for each Eu atom beyond its usual error, in our test against measurement.", "Beside the open 4f shell of trivalent Ce, Eu or Yb, the gap in r²SCAN usually opens at the 4f levels, and was 4 to 8 times too narrow in our tests on five oxides.", "With spin–orbit coupling a gap in r²SCAN is usually too narrow, so it needn't be nearer the real one than the gap without.", "r²SCAN can choose the wrong magnetic order, or give one to a crystal that really has none."], "caution": "Some of these results are doubtful; see the notes after them.", "structure": {"cell": {"a": 3.881, "c": 18.42}, "sites": [["Eu", "3a", 0, 0, 0], ["Pa", "3b", 0, 0, 0.5], ["O", "6c", 0, 0, 0.1319], ["O", "6c", 0, 0, 0.3824]], "relaxed_in": "r²SCAN", "starting_structure": "a calculated one from the Alexandria database"}, "values": {"curie_temperature_K": null}, "ground_state": {"method": "r²SCAN", "program": "dft", "energy_above_hull_meV_per_atom": 0, "magnetic_order": "ferromagnetic", "kind_of_order_is_decided_in_this_method": false}, "notes_on_the_results": {"notes": ["None of the figures below is given as a value, since its Eu has the moment of the trivalent ion, whose real orbital moment cancels its spin, so that the real crystal may lack the model's spins on Eu.", "In this calculation it is an insulator. Its spins are Eu 6.00 μB, with what they induce around them.", "The chief couplings in meV, each with the first atom's number of such neighbours: Eu–Eu −0.08 (6 at 3.88 Å).", "All of one atom's couplings add up to: Eu −0.44 meV. The model fades them out between 7 and 14 Å, and each sum is of the faded ones, though the chief couplings are given whole.", "Cooled in UppASD, the model ends in a spiral or canted state, 0.34 meV per spin below this order. In that state the Eu–Eu pairs at 3.88 Å that are parallel in this order have a mean cosine of −0.50, and the Eu–Eu pairs at 7.76 Å that are parallel in this order have a mean cosine of −0.50.", "In a classical Monte Carlo (UppASD) the cooled state orders at 0.28 K, against 0.90 K in mean field. That state isn't the collinear order that was calculated. Couplings from small turns may not hold so far from the calculated order, so they suggest only that turning some spins would lower it. In one direction its order has next to no stiffness, since its layers or chains are hardly coupled or since couplings cancel, and a lone layer or chain of such spins never quite orders. So the Monte Carlo's figure is only an estimate: the temperature at which the order spreads across the finite sample that was simulated, or across one of its layers. Whether and where the real crystal orders would depend on its anisotropy and on quantum fluctuations, which are left out. The Curie–Weiss temperature is −1.7 K for these classical spins.", "In our tests this response put near neighbours' couplings up to about 4 meV too far in favour of the order that it started from. With couplings as weak as these, that can decide whether the order is stable, and raise its temperature and its magnons' energies and speeds.", "The remaining notes are on the crystal's structure and ground state.", "Its Eu has a moment of about 6 μB, which marks it as trivalent, or nearly so. The real trivalent ion has no moment in its ground state, since its orbital moment, which is left out here, cancels its spin. r²SCAN also puts its one empty majority-spin 4f level at or just above the Fermi level, which closes any real gap or makes it far too narrow.", "The magnetic order is undecided, since the lowest states are too close to rank with confidence.", "The gap depends on the order: in r²SCAN and on the same k-points, another state, with opposed spins and no net moment, has a gap that is 0.20 eV wider."]}, "run_times": {"this_property": ["r²SCAN+U single point (6 atoms, 196 k-points, spin-polarised, light settings): 27 s on 4 vCPUs (Intel Xeon).", "r²SCAN+U single point with exchange couplings (6 atoms, 256 k-points, spin-polarised): 38 s on 16 vCPUs (AMD EPYC).", "UppASD, classical Heisenberg Monte Carlo temperature scan with the model's ground state (1 spin and 81 couplings per cell, supercells of some thousands of spins): 77 s on 16 vCPUs (AMD EPYC).", "Together these used 32 vCPU-minutes."]}}